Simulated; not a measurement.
{"material": "amorphous B₀.₉Ti₀.₁O₁.₅₅ on InGaAs₂", "family": "amorphous insulators on silicon, germanium and other cubic channels", "design": {"channel": "InGaAs2", "host": "B", "guest": "Ti", "share": 0.1, "nitrogen": 0}, "what": "one cell of amorphous B₀.₉Ti₀.₁O₁.₅₅", "formula": "Ti5B46O79", "method": "Quenched from the melt with the learned potential PET-MAD, which also gave the vibrations, and relaxed with its cell in r²SCAN (our DFT code). The gap with vibrations is from one snapshot, so its difference from the gap at rest is noisy. A gap is at Γ. It passes over one filled level for every 20 anions, and up to as many empty ones that are spread over fewer than ten atoms. The optical permittivity is from r²SCAN in VASP.", "check_against_measurements": {"summary": "This method failed its check, against internal photoemission from one group on 12 channels and photoemission from seven groups on silicon. Between channels, a change in the insulator's conduction edge over the channel's valence edge was 0.68 eV off (root mean square), where 0.5 was allowed and predicting no change gives 0.70. A change of insulator was 0.69 eV off for electrons, against 0.64, and 0.87 for holes, against 0.92. Without silica, both were about twice as far off as predicting no change. Against internal photoemission, the conduction edges of insulators other than silica lay 0.5 eV too low on silicon, on average, and 0.5 eV too high on germanium. Barriers for holes were 0.7 eV too high on average, and Al₂O₃'s and HfO₂'s on silicon 0.9 to 2.3 eV too high. Nine of the alloy channels weren't compared, SiGe among them. The channel's gap, which the barrier for electrons subtracts, is unchecked, as are the density, the permittivity and the bonds.", "properties": {}}, "caveats": ["By our own rule, a cell is partly crystallised if its cations' strongest Bragg peak is over half a perfect crystal's. Glassy ones have 0.15 to 0.4 of it, and some lie between.", "The hybrid's gaps of these glasses can miss those of real films by about 2 eV either way. Silica's is 9.9 eV against a measured 8.9 (Afanas'ev and Stesmans, 2000)."], "quench_ps": 13.8, "partly_crystallised": false, "density_g_cm3": 1.523, "optical_permittivity_zz": 2.026, "gap_ev": {"r2scan": 4.799, "hse06": 6.194, "dielectric_dependent_pbe0": 9.693, "dielectric_dependent_pbe0_with_vibrations": 8.91}, "cations": {"B": {"anions_around": 3.0, "median_bond_angstrom": 1.365}, "Ti": {"anions_around": 4.0, "median_bond_angstrom": 1.805}}, "largest_force_left_ev_angstrom": 0.272, "structure_from_learned_potential": {"lattice_angstrom": [[12.513, 0.0, 0.0], [0.0, 12.513, 0.0], [0.0, 0.0, 12.513]], "sites_fractional": [["Ti", 0.216, 0.5443, 0.5679], ["O", 0.5789, 0.6888, 0.8551], ["O", 0.7094, 0.2634, 0.7776], ["B", 0.2188, 0.9879, 0.6984], ["B", 0.1125, 0.3457, 0.6152], ["B", 0.9879, 0.6165, 0.2659], ["O", 0.1203, 0.2622, 0.6855], ["O", 0.0572, 0.2012, 0.3691], ["Ti", 0.6048, 0.1657, 0.7743], ["O", 0.5587, 0.9059, 0.6121], ["O", 0.4393, 0.7677, 0.6671], ["B", 0.6385, 0.7024, 0.2883], ["O", 0.1943, 0.931, 0.607], ["O", 0.3356, 0.2938, 0.754], ["Ti", 0.553, 0.862, 0.9341], ["O", 0.1809, 0.2781, 0.058], ["O", 0.6857, 0.7242, 0.3836], ["O", 0.9986, 0.6984, 0.3369], ["B", 0.5113, 0.8078, 0.5968], ["O", 0.1425, 0.4449, 0.6444], ["O", 0.3458, 0.3947, 0.3036], ["O", 0.5411, 0.7541, 0.506], ["B", 0.463, 0.6001, 0.2644], ["O", 0.9309, 0.6009, 0.9376], ["O", 0.4509, 0.1112, 0.2521], ["B", 0.7667, 0.8913, 0.0377], ["O", 0.7549, 0.6235, 0.8702], ["B", 0.2636, 0.964, 0.0774], ["O", 0.7483, 0.4505, 0.2388], ["O", 0.3978, 0.5729, 0.3468], ["B", 0.4088, 0.0903, 0.1528], ["O", 0.0426, 0.8446, 0.532], ["B", 0.3854, 0.6769, 0.6972], ["B", 0.8252, 0.6209, 0.9532], ["Ti", 0.0066, 0.7131, 0.4814], ["B", 0.9429, 0.8735, 0.1023], ["O", 0.166, 0.3359, 0.2876], ["B", 0.5125, 0.5527, 0.0772], ["B", 0.6294, 0.3595, 0.4834], ["O", 0.5158, 0.9798, 0.0043], ["B", 0.0966, 0.8823, 0.6173], ["B", 0.7564, 0.4334, 0.615], ["B", 0.6988, 0.648, 0.1079], ["O", 0.3028, 0.2106, 0.311], ["B", 0.6455, 0.7322, 0.4852], ["O", 0.8232, 0.1053, 0.2242], ["O", 0.1145, 0.5974, 0.8991], ["O", 0.8665, 0.847, 0.0285], ["B", 0.0808, 0.222, 0.4732], ["O", 0.9992, 0.2656, 0.0064], ["O", 0.0254, 0.8045, 0.1114], ["O", 0.6846, 0.8388, 0.992], ["O", 0.75, 0.5338, 0.574], ["B", 0.0761, 0.2606, 0.0833], ["O", 0.7539, 0.984, 0.096], ["B", 0.0696, 0.8241, 0.814], ["B", 0.5182, 0.4598, 0.9006], ["B", 0.8361, 0.0187, 0.1609], ["B", 0.3757, 0.3282, 0.8495], ["B", 0.4673, 0.6951, 0.8666], ["B", 0.2284, 0.9233, 0.8826], ["B", 0.0176, 0.6457, 0.8905], ["O", 0.0448, 0.2326, 0.1849], ["O", 0.0793, 0.3252, 0.5113], ["O", 0.5546, 0.1389, 0.9074], ["B", 0.2231, 0.3358, 0.975], ["O", 0.5282, 0.3435, 0.5217], ["O", 0.711, 0.3528, 0.5567], ["O", 0.2793, 0.9663, 0.9688], ["O", 0.1381, 0.8605, 0.8932], ["O", 0.6477, 0.0449, 0.7061], ["B", 0.4516, 0.2699, 0.4979], ["O", 0.8967, 0.5559, 0.2708], ["O", 0.3156, 0.6248, 0.6349], ["O", 0.0549, 0.8781, 0.7202], ["O", 0.4366, 0.7669, 0.9408], ["B", 0.5893, 0.953, 0.7054], ["B", 0.7173, 0.3667, 0.3014], ["O", 0.474, 0.3772, 0.8462], ["O", 0.1085, 0.1395, 0.5405], ["O", 0.4548, 0.5485, 0.1685], ["O", 0.8198, 0.3645, 0.8931], ["O", 0.8966, 0.4368, 0.1192], ["B", 0.3976, 0.2542, 0.6738], ["O", 0.1907, 0.7209, 0.1314], ["O", 0.2701, 0.9421, 0.7832], ["B", 0.0903, 0.2559, 0.2813], ["O", 0.7158, 0.7163, 0.5673], ["B", 0.5082, 0.0885, 0.9915], ["O", 0.7554, 0.2651, 0.2892], ["O", 0.8947, 0.6539, 0.5511], ["B", 0.1472, 0.6202, 0.1323], ["O", 0.6085, 0.6039, 0.0641], ["O", 0.4544, 0.1432, 0.0682], ["O", 0.4901, 0.2015, 0.6953], ["B", 0.1333, 0.8133, 0.122], ["O", 0.3268, 0.02, 0.1456], ["B", 0.1564, 0.5199, 0.9645], ["O", 0.7828, 0.2434, 0.1002], ["O", 0.8023, 0.4168, 0.7126], ["B", 0.4058, 0.1745, 0.3268], ["O", 0.0074, 0.7372, 0.8318], ["O", 0.1711, 0.4195, 0.9262], ["B", 0.7761, 0.3482, 0.794], ["O", 0.465, 0.2042, 0.4126], ["O", 0.323, 0.3104, 0.9422], ["O", 0.3664, 0.2621, 0.5683], ["O", 0.1889, 0.5436, 0.0658], ["O", 0.1814, 0.9099, 0.123], ["O", 0.19, 0.0924, 0.7087], ["O", 0.6113, 0.5009, 0.8601], ["O", 0.6435, 0.386, 0.3792], ["O", 0.4005, 0.6404, 0.8002], ["B", 0.8505, 0.4808, 0.207], ["B", 0.648, 0.6039, 0.8657], ["O", 0.9301, 0.9619, 0.1658], ["B", 0.7899, 0.6347, 0.566], ["B", 0.1383, 0.1629, 0.6438], ["O", 0.4711, 0.498, 0.9918], ["B", 0.339, 0.4834, 0.3667], ["O", 0.5325, 0.6815, 0.2811], ["O", 0.276, 0.4803, 0.4549], ["O", 0.1192, 0.6354, 0.5179], ["B", 0.2711, 0.3145, 0.3021], ["O", 0.5617, 0.9079, 0.8007], ["O", 0.0655, 0.588, 0.1953], ["Ti", 0.8706, 0.3294, 0.0237], ["O", 0.7939, 0.632, 0.0576], ["B", 0.7865, 0.2053, 0.203], ["O", 0.7044, 0.7033, 0.2012]]}, "structure_after_r2scan": {"lattice_angstrom": [[13.197, -1.113, -0.105], [-1.113, 13.728, -0.235], [-0.105, -0.235, 12.13]], "sites_fractional": [["Ti", 0.2193, 0.5828, 0.556], ["O", 0.6107, 0.6684, 0.8774], ["O", 0.6682, 0.2637, 0.7858], ["B", 0.1073, 0.0489, 0.7139], ["B", 0.1219, 0.3838, 0.6003], ["B", 0.9829, 0.5978, 0.2746], ["O", 0.1047, 0.3108, 0.6751], ["O", 0.0779, 0.2412, 0.3427], ["Ti", 0.5662, 0.1601, 0.7683], ["O", 0.6199, 0.8967, 0.6234], ["O", 0.4751, 0.7737, 0.6414], ["B", 0.6771, 0.6542, 0.3108], ["O", 0.0799, 0.9912, 0.6211], ["O", 0.3281, 0.2844, 0.7163], ["Ti", 0.553, 0.8793, 0.9396], ["O", 0.1571, 0.3323, 0.0206], ["O", 0.7207, 0.6663, 0.4133], ["O", 0.0082, 0.6874, 0.3287], ["B", 0.5715, 0.8023, 0.603], ["O", 0.1569, 0.4786, 0.6315], ["O", 0.3659, 0.4315, 0.3305], ["O", 0.615, 0.74, 0.5365], ["B", 0.4889, 0.6106, 0.2594], ["O", 0.9316, 0.5846, 0.9315], ["O", 0.4049, 0.1275, 0.2455], ["B", 0.7462, 0.8888, 0.0797], ["O", 0.7632, 0.6019, 0.8739], ["B", 0.2178, 0.9519, 0.0813], ["O", 0.8237, 0.3745, 0.3575], ["O", 0.4116, 0.6045, 0.3331], ["B", 0.3662, 0.0795, 0.1496], ["O", 0.0539, 0.8524, 0.4977], ["B", 0.4214, 0.6863, 0.6754], ["B", 0.8337, 0.5967, 0.9547], ["Ti", 0.0228, 0.718, 0.476], ["B", 0.9155, 0.8537, 0.1057], ["O", 0.1992, 0.3675, 0.2659], ["B", 0.5287, 0.5387, 0.0733], ["B", 0.6718, 0.3243, 0.5185], ["O", 0.4717, 0.9653, 0.9872], ["B", 0.0653, 0.8918, 0.6023], ["B", 0.7889, 0.441, 0.6676], ["B", 0.725, 0.597, 0.1216], ["O", 0.3203, 0.2621, 0.2722], ["B", 0.6902, 0.6864, 0.5181], ["O", 0.9045, 0.0995, 0.2125], ["O", 0.0941, 0.5873, 0.8544], ["O", 0.8144, 0.8234, 0.0733], ["B", 0.0905, 0.2625, 0.4526], ["O", 0.9796, 0.3467, 0.0035], ["O", 0.9803, 0.7881, 0.0916], ["O", 0.649, 0.8625, 0.041], ["O", 0.8441, 0.5313, 0.6478], ["B", 0.0629, 0.3308, 0.0635], ["O", 0.7771, 0.9816, 0.1254], ["B", 0.0542, 0.7978, 0.7909], ["B", 0.5114, 0.4566, 0.8859], ["B", 0.877, 0.0105, 0.1626], ["B", 0.3554, 0.3354, 0.8142], ["B", 0.5169, 0.6871, 0.8444], ["B", 0.1547, 0.9493, 0.8843], ["B", 0.0071, 0.6274, 0.866], ["O", 0.0444, 0.3029, 0.171], ["O", 0.1057, 0.3594, 0.4892], ["O", 0.5157, 0.1165, 0.8971], ["B", 0.2082, 0.3753, 0.9328], ["O", 0.5695, 0.3242, 0.5304], ["O", 0.7365, 0.3886, 0.5832], ["O", 0.2157, 0.9811, 0.9744], ["O", 0.1044, 0.8536, 0.8775], ["O", 0.6115, 0.0566, 0.6978], ["B", 0.4814, 0.2806, 0.4768], ["O", 0.9144, 0.5269, 0.322], ["O", 0.3277, 0.6505, 0.6327], ["O", 0.0577, 0.8253, 0.6846], ["O", 0.4776, 0.7604, 0.8992], ["B", 0.6141, 0.9596, 0.7122], ["B", 0.7816, 0.2786, 0.3702], ["O", 0.4553, 0.3827, 0.8232], ["O", 0.0878, 0.1894, 0.5271], ["O", 0.4709, 0.5622, 0.1589], ["O", 0.7619, 0.3385, 0.9429], ["O", 0.8421, 0.4196, 0.1704], ["B", 0.3965, 0.2493, 0.6483], ["O", 0.1219, 0.7066, 0.0812], ["O", 0.1465, 0.0165, 0.8076], ["B", 0.109, 0.3033, 0.2595], ["O", 0.7363, 0.6463, 0.603], ["B", 0.466, 0.0635, 0.9791], ["O", 0.8142, 0.2012, 0.3171], ["O", 0.9096, 0.6699, 0.5485], ["B", 0.0912, 0.6095, 0.0998], ["O", 0.6333, 0.5584, 0.0706], ["O", 0.414, 0.1098, 0.0543], ["O", 0.462, 0.1917, 0.6878], ["B", 0.0844, 0.7925, 0.0975], ["O", 0.2866, 0.004, 0.1554], ["B", 0.135, 0.5281, 0.9254], ["O", 0.8229, 0.2158, 0.1214], ["O", 0.7971, 0.4064, 0.7706], ["B", 0.401, 0.2154, 0.2963], ["O", 0.9965, 0.71, 0.8113], ["O", 0.1852, 0.4568, 0.8835], ["B", 0.7412, 0.3361, 0.8316], ["O", 0.479, 0.2548, 0.3683], ["O", 0.2883, 0.3341, 0.8966], ["O", 0.3936, 0.2665, 0.5377], ["O", 0.1301, 0.5404, 0.0369], ["O", 0.1512, 0.8764, 0.1198], ["O", 0.099, 0.1462, 0.7163], ["O", 0.6052, 0.4954, 0.847], ["O", 0.7067, 0.2594, 0.4462], ["O", 0.4644, 0.6372, 0.7561], ["B", 0.8619, 0.4394, 0.2805], ["B", 0.659, 0.588, 0.8685], ["O", 0.9469, 0.9473, 0.1493], ["B", 0.8301, 0.6141, 0.5978], ["B", 0.0963, 0.2142, 0.6383], ["O", 0.4761, 0.4893, 0.9845], ["B", 0.3463, 0.5233, 0.3636], ["O", 0.5789, 0.6678, 0.2912], ["O", 0.2688, 0.5349, 0.4318], ["O", 0.128, 0.6609, 0.5231], ["B", 0.2958, 0.3535, 0.2921], ["O", 0.6145, 0.9244, 0.8169], ["O", 0.0295, 0.5722, 0.1815], ["Ti", 0.8502, 0.3328, 0.0567], ["O", 0.8124, 0.6012, 0.0643], ["B", 0.8471, 0.1741, 0.2168], ["O", 0.7379, 0.6271, 0.2296]]}, "run_times": ["r²SCAN and HSE06 on the channel's crystal in our DFT code (8 atoms): 279 s on 16 vCPUs (AMD EPYC).", "melt, quench and vibrations of the glass with PET-MAD, 6 runs (130 atoms): 2,050 to 2,421 s each on 4 vCPUs (Intel Xeon).", "r²SCAN relaxation of the glass in our DFT code, 6 runs (130 atoms): 234 to 874 s each on 16 vCPUs (AMD EPYC).", "levels of the glass in our DFT code, once with HSE06 and twice with dielectric-dependent PBE0, 6 runs (130 atoms): 256 to 439 s each on 16 vCPUs (AMD EPYC).", "melt and quench of the insulator on the channel with PET-MAD, 10 runs (276 atoms): 1,134 to 2,236 s each on 16 vCPUs (AMD EPYC).", "r²SCAN relaxation of the stack in our DFT code, 10 runs (276 atoms): 348 to 703 s each on 16 vCPUs (AMD EPYC, Intel Xeon)."]}